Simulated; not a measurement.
{"formula": "FeAsO4", "space_group": "I-4", "property": "electric field gradients and quadrupole couplings", "method": {"name": "r²SCAN+U (U = 2.5 eV on Fe)", "program": "dft", "known_error": "In our tests on 74 crystals, none a known magnet or with a U, 83 quadrupole couplings lay typically 10% from the measured ones, but small ones can be far off, and in four salts with nearly degenerate d orbitals Fe's Mössbauer splittings were mostly 1.6 to 3 times too large."}, "notes": ["The gradients are for atoms at rest. Vzz is the tensor's principal value of largest size. A coupling is the size of eQVzz/h, for the isotope's tabulated quadrupole moment Q (Stone, IAEA, INDC(NDS)-0833, 2021).", "The gradients are those of the magnetic state, whose order, uneven filling of the orbitals or slight distortion can give a site a gradient or an asymmetry that the structure's symmetry forbids. Where it makes a site's atoms differ, the largest is given. An NQR line leaves out the hyperfine field of that order, which would split it.", "The remaining notes are on the crystal's structure and ground state.", "In our tests on oxides, the gap in r²SCAN with a U missed measured ones by 0.5 eV on average, and was about as often too wide as too narrow.", "r²SCAN+U can choose the wrong magnetic order, or give one to a crystal that really has none."], "caution": "The crystal's structure or ground state is in some doubt; see the notes after the results.", "values": {"sites": {"Fe": {"Vzz_1e21_V_per_m2": 0.71, "asymmetry": 0.0}, "As": {"Vzz_1e21_V_per_m2": 0.0}, "O": {"Vzz_1e21_V_per_m2": 12.9, "asymmetry": 0.24, "isotope": "17O", "quadrupole_coupling_size_MHz": 7.97, "highest_NQR_line_MHz": 2.36}}}, "structure": {"cell": {"a": 5.233, "c": 7.803}, "sites": [["Fe", "2a", 0, 0, 0], ["As", "2c", 0, 0.5, 0.25], ["O", "8g", 0.1341, 0.2696, 0.1294]], "relaxed_in": "r²SCAN+U (U = 2.5 eV on Fe)", "starting_structure": "a calculated one from the Alexandria database"}, "ground_state": {"method": "r²SCAN+U", "program": "dft", "energy_above_hull_meV_per_atom": 46, "magnetic_order": "antiferromagnetic"}, "notes_on_the_results": {"notes": ["At As, Vzz is under 0.005 in size, and is counted as zero.", "The remaining notes are on the crystal's structure and ground state.", "The crystal lies 46 meV per atom above another structure of this formula, one from our own calculations in space group Pbcn.", "Another structure of this formula, a measured one (COD 1544550) in space group P2_1/c, lies 44 meV per atom below the crystal."]}, "run_times": {"this_property": ["r²SCAN+U single point with electric field gradients (12 atoms, 200 k-points, spin-polarised): 17 s on 16 vCPUs (Intel Xeon)."]}}